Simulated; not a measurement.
{"reaction": "V(NEtMe)4 → VH(NEtMe)3 + MeN=CHMe", "what": "β-Hydride elimination from NEtMe in tetrakis(ethylmethylamido)vanadium, in the gas", "ligands": {"NEtMe": "ethylmethylamido"}, "about": "Each species is calculated as one uncharged molecule in vacuum, in its lowest form found, whatever its form in a real solid, liquid or vapour. Molecules are chosen to fill series, and some have never been made.", "series": ["β-Hydride elimination from NEtMe in M(NEtMe)4, in the gas", "β-Hydride elimination from X in VX4, in the gas"], "method": {"program": "The DFT code, in Gaussian basis sets, with all electrons and scalar relativity (X2C).", "structures": "Shapes, conformers and spins were searched with the learned potential OrbMol-v2. The lowest few of each spin were then relaxed in PBE0-D3(BJ), which also gave the harmonic vibrations. That used x2c-TZVPPall on C and H, and the energies' basis on other atoms.", "energies": "Single points on those structures, each with a search for lower electronic states, in x2c-TZVPPall (quadruple zeta from K on) with added diffuse functions, and with no counterpoise correction. Open shells are unrestricted, and so is a singlet where that lowers it. Each species has the spin that is lowest in ωB97M-V, which is the main method. ωB97M(2) is a double hybrid. Its second-order term can fail badly for a partly filled d shell, above all in the first row.", "thermal_terms": "An ideal gas at 1 bar, of rigid rotors with PBE0-D3(BJ)'s unscaled harmonic vibrations. The entropy of modes under about 100 cm⁻¹ is damped by Grimme's formula. Only one conformer counts, so entropies and free energies of floppy molecules are rough. All the methods share these terms, and the spin–orbit shift.", "charges_and_bond_orders": "Intrinsic charges and spin populations come from the DFT code's own form of intrinsic atomic orbitals, and bond orders are Wiberg–Mayer indices in similar orbitals.", "spin_orbit_coupling": "Only degenerate radicals' first-order lowering is counted, from their PBE0 orbitals, or for a free atom from the DFT code's built-in PBE atom."}, "check_against_measurements": "This kind of step is unchecked, as the check had no such case. On 16 measured enthalpies of reductive elimination (of H2, CH4, SiH4 or a halogen, mostly from groups 13 and 14), ωB97M-V is off by a mean of 11 kJ/mol (3.7%), and passes the marks that were set beforehand.", "check_of_the_search": "Of 139 random reactions that were searched again, with 2.5 times the effort and other random starts, 0 of 263 species and 2 of 32 saddles came out over 4 kJ/mol lower. The largest fall in a barrier was 41 kJ/mol (13%). The reaction enthalpies moved by a mean of 0.1 kJ/mol (0.04%). That leaves out 1 whose repeat hadn't ended.", "products_less_reactants": {"enthalpy_at_298_K_kJ_per_mol": {"ωB97M-V": 168.5, "PBE0-D3(BJ)": 181.6, "r²SCAN-D4": 177.8, "ωB97M(2)": 177.9}, "agreement": "The 4 values agree on its sign. They span 13 kJ/mol, or 8% of ωB97M-V's.", "its_parts_kJ_per_mol": {"ωB97M-V electronic energy": 188.1, "spin–orbit shift": 0.0, "PBE0-D3(BJ) zero-point energy": -19.9, "heating to 298 K": 0.3}, "PBE0-D3(BJ)_entropy_at_298_K_J_per_mol_K": 184, "ωB97M-V_Gibbs_energy_at_1_bar_kJ_per_mol": {"298 K": 114, "500 K": 74, "700 K": 34}, "D3(BJ)_dispersion's_part_of_PBE0's_value_kJ_per_mol": 24.4}, "barrier": {"path": "One step, in the reactant's spin, in which a hydrogen moves from the ligand's β carbon to the centre, through a four-membered ring. No other mechanism was searched, and one may be faster.", "search": "It's the lowest found in 48 tries with the learned potential OrbMol-v2, refined in PBE0-D3(BJ). It was followed downhill to both sides in PBE0-D3(BJ) too.", "check_against_measurements": "This reaction counts as unchecked, as the check had too few cases like it. A check on 9 measured activation energies (of β-hydride elimination from alkyls of B, Al and Ga, and of the decay of SiH4, Si2H6 and GeH4) missed its marks, as only 5 gave a saddle in PBE0. With ωB97M-V added for such saddles, 9 of the same cases give one, and ωB97M-V is off by a mean of 10 kJ/mol (6.3%), and most on Si2H6, whose saddle lies under its products. Its changes between like molecules are 83% off, and too few are clear for a verdict.", "from_the_separate_reactants_to_the_saddle_without_tunnelling": {"enthalpy_at_298_K_kJ_per_mol": {"ωB97M-V": 192.8, "PBE0-D3(BJ)": 203.9, "r²SCAN-D4": 192.3, "ωB97M(2)": 188.3}, "agreement": "The 4 values agree on its sign. They span 16 kJ/mol, or 8% of ωB97M-V's.", "its_parts_kJ_per_mol": {"ωB97M-V electronic energy": 207.8, "spin–orbit shift": 0.0, "PBE0-D3(BJ) zero-point energy": -12.9, "heating to 298 K": -2.2}, "PBE0-D3(BJ)_entropy_at_298_K_J_per_mol_K": -19, "ωB97M-V_Gibbs_energy_at_1_bar_kJ_per_mol": {"298 K": 199, "500 K": 201, "700 K": 203}, "D3(BJ)_dispersion's_part_of_PBE0's_value_kJ_per_mol": -7.0}, "saddle_in_PBE0-D3(BJ)": {"imaginary_wavenumber_cm⁻¹": 226, "breaking": [{"bond": "C–H", "length_Å": 1.869, "order": 0.2}, {"bond": "V–N", "length_Å": 2.424, "order": 0.23}], "forming": [{"bond": "V–H", "length_Å": 1.725, "order": 0.52}], "moving_hydrogen's_intrinsic_charge_e": -0.3, "centre's_intrinsic_charge_e": 1.22, "atoms_Å": "V 0.000 0.000 0.000; C -0.870 -2.834 -1.272; C 0.211 -1.916 -1.742; N 1.309 -1.731 -1.079; C 2.379 -1.153 -1.875; H -0.843 -2.968 -0.194; H -0.706 -3.804 -1.752; H -1.854 -2.473 -1.572; H 0.181 -1.696 -2.816; H -0.710 -0.303 -1.543; H 2.693 -1.855 -2.653; H 2.072 -0.216 -2.358; H 3.243 -0.940 -1.249; C -1.378 -0.620 3.696; C -1.575 -1.058 2.251; N -0.355 -1.097 1.468; C 0.575 -2.087 1.967; H -0.756 -1.320 4.256; H -0.906 0.364 3.737; H -2.343 -0.557 4.204; H -2.035 -2.059 2.246; H -2.280 -0.387 1.762; H 1.044 -1.780 2.909; H 1.354 -2.275 1.231; H 0.059 -3.040 2.158; C 2.703 1.109 2.285; C 2.675 0.590 0.854; N 1.529 1.046 0.095; C 1.653 2.411 -0.352; H 2.714 2.199 2.322; H 3.593 0.750 2.807; H 1.822 0.757 2.827; H 3.600 0.887 0.338; H 2.669 -0.502 0.877; H 0.750 2.722 -0.873; H 1.826 3.110 0.477; H 2.498 2.516 -1.046; C -2.175 2.706 -1.614; C -2.420 1.600 -0.598; N -1.272 1.330 0.247; C -1.200 2.243 1.362; H -3.080 2.915 -2.188; H -1.864 3.635 -1.131; H -1.390 2.403 -2.310; H -2.693 0.687 -1.129; H -3.277 1.870 0.036; H -0.284 2.080 1.931; H -2.051 2.108 2.045; H -1.212 3.292 1.039"}}, "rates": {"method": "Transition-state theory for this one path, with no tunnelling or recrossing. It's capped where the step or its reverse would outrun the collisions of hard spheres 5 Å across. It's the forward rate alone, in the high-pressure limit, so a small molecule at a reactor's pressure can be far slower, and a surface far faster. The rates aren't checked against measurements, and an error of 10 kJ/mol changes one 8-fold at 300 °C. The methods share their entropies, whose error can be tenfold too, and isn't in the spread.", "200 °C": {"log10_of_the_rate_per_s": {"ωB97M-V": -9.2, "PBE0-D3(BJ)": -10.4, "r²SCAN-D4": -9.1, "ωB97M(2)": -8.7}, "spread_across_methods_in_powers_of_ten": 1.7, "in_ωB97M-V": {"set_by": "the saddle", "ΔH_kJ_per_mol": 193, "log10_of_the_prefactor_of_exp(−ΔH/RT)_per_s": 12.1}}, "300 °C": {"log10_of_the_rate_per_s": {"ωB97M-V": -5.3, "PBE0-D3(BJ)": -6.3, "r²SCAN-D4": -5.3, "ωB97M(2)": -4.9}, "spread_across_methods_in_powers_of_ten": 1.4, "in_ωB97M-V": {"set_by": "the saddle", "ΔH_kJ_per_mol": 192, "log10_of_the_prefactor_of_exp(−ΔH/RT)_per_s": 12.2}}, "400 °C": {"log10_of_the_rate_per_s": {"ωB97M-V": -2.6, "PBE0-D3(BJ)": -3.4, "r²SCAN-D4": -2.5, "ωB97M(2)": -2.2}, "spread_across_methods_in_powers_of_ten": 1.2, "in_ωB97M-V": {"set_by": "the saddle", "ΔH_kJ_per_mol": 192, "log10_of_the_prefactor_of_exp(−ΔH/RT)_per_s": 12.4}}}, "species": [{"species": "V(NEtMe)4", "name": "tetrakis(ethylmethylamido)vanadium", "formula": "C12H32N4V", "spin": "doublet", "⟨S²⟩_in_ωB97M-V": 0.765, "starts_relaxed": {"by the learned potential": 68, "by DFT, until clearly higher": 2}, "in_PBE0-D3(BJ)": {"bonds_to_the_centre": [{"ligand": "NEtMe", "count": 4, "distances_Å": {"V–N": 1.86}, "bond_order": 0.93, "relaxed_force_constant_N_per_m": 319, "ligand's_intrinsic_charge_e": -0.32}], "angles_degrees": {"N–V–N": [109, 110]}, "centre's_charge_e": {"intrinsic": 1.28, "Bader": 1.95}, "centre's_intrinsic_spin_population": 1.17, "dipole_moment_D": 0.12, "highest_filled_level_eV": -5.67, "orbital_gap_eV": 4.99, "zero_point_energy_kJ_per_mol": 1158.8, "entropy_at_298_K_J_per_mol_K": 706, "strongest_harmonic_infrared_bands_[cm⁻¹,km/mol]": [[906, 159], [1020, 376], [1214, 150], [2965, 299], [2975, 363]], "atoms_Å": "V 0.000 0.000 0.000; C -0.388 -1.265 -3.826; C 0.358 -0.359 -2.857; N 0.512 -0.921 -1.532; C 1.471 -1.997 -1.469; H -1.387 -1.492 -3.449; H 0.137 -2.209 -3.981; H -0.492 -0.781 -4.800; H 1.347 -0.117 -3.278; H -0.180 0.588 -2.768; H 1.138 -2.884 -2.023; H 2.444 -1.698 -1.885; H 1.630 -2.302 -0.433; C -1.643 -0.590 3.354; C -0.263 -0.845 2.763; N -0.263 -1.230 1.369; C -0.847 -2.527 1.127; H -2.158 0.193 2.793; H -2.266 -1.485 3.336; H -1.559 -0.268 4.395; H 0.337 0.063 2.866; H 0.245 -1.624 3.353; H -0.329 -3.303 1.710; H -0.762 -2.789 0.072; H -1.911 -2.577 1.392; C 2.852 1.676 2.407; C 2.514 0.783 1.221; N 1.333 1.196 0.494; C 1.498 2.441 -0.217; H 3.090 2.693 2.092; H 3.718 1.284 2.944; H 2.012 1.727 3.103; H 3.381 0.748 0.542; H 2.357 -0.239 1.577; H 0.633 2.628 -0.856; H 1.593 3.298 0.461; H 2.392 2.427 -0.857; C -3.193 1.159 -2.201; C -2.668 0.336 -1.033; N -1.565 0.952 -0.326; C -1.947 2.109 0.444; H -4.002 0.629 -2.707; H -3.584 2.122 -1.871; H -2.401 1.347 -2.928; H -2.337 -0.638 -1.404; H -3.495 0.137 -0.333; H -1.113 2.443 1.063; H -2.796 1.892 1.111; H -2.242 2.953 -0.192"}}, {"species": "VH(NEtMe)3", "name": "tris(ethylmethylamido)hydridovanadium", "formula": "C9H25N3V", "spin": "doublet", "⟨S²⟩_in_ωB97M-V": 0.768, "starts_relaxed": {"by the learned potential": 64, "by DFT, until clearly higher": 2}, "in_PBE0-D3(BJ)": {"bonds_to_the_centre": [{"ligand": "H", "count": 1, "distances_Å": {"V–H": 1.655}, "bond_order": 0.82, "relaxed_force_constant_N_per_m": 174, "ligand's_intrinsic_charge_e": -0.32}, {"ligand": "NEtMe", "count": 1, "distances_Å": {"V–N": 1.835}, "bond_order": 1.04, "relaxed_force_constant_N_per_m": 345, "ligand's_intrinsic_charge_e": -0.24}, {"ligand": "NEtMe", "count": 2, "distances_Å": {"V–N": 1.852}, "bond_order": 0.95, "relaxed_force_constant_N_per_m": 325, "ligand's_intrinsic_charge_e": -0.31}], "angles_degrees": {"H–V–N": [100, 108, 109], "N–V–N": [109, 113, 117]}, "centre's_charge_e": {"intrinsic": 1.16, "Bader": 1.84}, "centre's_intrinsic_spin_population": 1.2, "dipole_moment_D": 1.87, "highest_filled_level_eV": -5.76, "orbital_gap_eV": 4.74, "zero_point_energy_kJ_per_mol": 886.0, "entropy_at_298_K_J_per_mol_K": 596, "strongest_harmonic_infrared_bands_[cm⁻¹,km/mol]": [[1269, 152], [1749, 280], [2965, 337], [2979, 196], [3128, 134]], "atoms_Å": "V 0.000 0.000 0.000; H 0.020 -1.515 -0.666; C 0.104 1.428 -2.988; C -1.242 1.476 -2.299; N -1.297 0.798 -1.024; C -2.652 0.696 -0.533; H 0.871 1.945 -2.412; H 0.031 1.901 -3.969; H 0.431 0.396 -3.128; H -1.553 2.525 -2.167; H -1.996 1.025 -2.960; H -3.079 1.685 -0.309; H -2.693 0.096 0.378; H -3.303 0.214 -1.273; C 0.960 3.025 0.539; C 2.088 2.127 0.075; N 1.668 0.778 -0.205; C 2.772 -0.087 -0.536; H 0.169 3.088 -0.211; H 0.517 2.648 1.464; H 1.331 4.033 0.729; H 2.555 2.561 -0.824; H 2.880 2.115 0.841; H 3.533 -0.102 0.259; H 3.271 0.237 -1.461; H 2.425 -1.110 -0.697; C -2.263 -0.193 3.389; C -1.207 0.613 2.645; N -0.352 -0.185 1.802; C 0.596 -1.005 2.518; H -2.891 0.465 3.992; H -1.809 -0.925 4.058; H -2.901 -0.732 2.687; H -0.595 1.165 3.375; H -1.701 1.368 2.027; H 1.296 -1.474 1.820; H 1.182 -0.412 3.236; H 0.113 -1.822 3.065"}}, {"species": "MeN=CHMe", "name": "N-methylethanimine", "formula": "C3H7N", "smiles": "CC=NC", "spin": "singlet"}], "run_times": ["search over shapes, conformers and spins, with the learned potential OrbMol-v2, 3 runs (11 to 49 atoms): 27 to 1,105 s each on 4 vCPUs (AMD EPYC).", "PBE0-D3(BJ) relaxations and vibrations, in the DFT code (49 atoms): 1,349 s on 32 vCPUs (AMD EPYC).", "single points in four functionals, with PBE0's charges and bond orders, in the DFT code, 2 runs (49 atoms): 541 to 625 s each on 32 vCPUs (AMD EPYC).", "PBE0-D3(BJ) relaxations and vibrations, in the DFT code (38 atoms): 1,148 s on 16 vCPUs (AMD EPYC).", "single points in four functionals, with PBE0's charges and bond orders, in the DFT code (38 atoms): 473 s on 16 vCPUs (AMD EPYC).", "PBE0-D3(BJ) relaxations and vibrations, in the DFT code (11 atoms): 15 s on 4 vCPUs (AMD EPYC).", "single points in four functionals, with PBE0's charges and bond orders, in the DFT code (11 atoms): 34 s on 4 vCPUs (AMD EPYC).", "search for the saddle point, with the learned potential OrbMol-v2 (49 atoms): 4,029 s on 4 vCPUs (AMD EPYC).", "PBE0-D3(BJ) saddle search and vibrations, in the DFT code (49 atoms): 4,200 s on 32 vCPUs (AMD EPYC)."]}